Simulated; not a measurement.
{"material": "amorphous SiO₂/largely crystalline HfO₂ with an oxide layer of 75% Dy and 25% Ti", "family": "dipole layers between amorphous silica and largely crystalline hafnia", "design": {"dopant": "Dy", "codopant": "Ti", "share": 25}, "added_cations_1e14_per_cm2": {"Dy": 5.44, "Ti": 1.81}, "method": "Learned potentials made this structure. NEP89 quenched the two films, and PET-MAD relaxed them, and then, with every mass set to 25 u, melted the middle of the stack at 5000 K, held it at 3200 K for 4.5 ps, cooled it to 1400 K in 9 ps and then to 100 K, and relaxed it. r²SCAN in our DFT code at 500 eV (PAW, Γ point, dipole correction) then relaxed it for up to 12 steps, towards 0.12 eV/Å. Atoms tagged 0 stayed where the potentials put them, and those tagged 2 moved as one body. The undoped stacks' and crystalline oxides' values were calculated beforehand in our DFT code, with the same PAW files. A threshold shift is the vacuum step of a blank, which is the same stack with a layer of HfO₂, less this stack's. The learned potential is poor for open 4f shells, so it melted Y in place of Dy, and only the DFT relaxation tells the two apart. There Dy is trivalent, with its 4f electrons held in the core, so their levels are left out of the gap.", "check_against_measurements": "This method missed its check: for six elements, differences between mean shifts were 0.32 V off, where 0.25 was allowed and predicting no change gives 0.44. That supports a large change's direction, and not its size. The other quantities are unchecked. Measured with Dy alone, in other stacks: about −0.25 V from a 1 nm cap, of which an unknown share reached the interface (Van Elshocht et al., Journal of Vacuum Science and Technology B 27, 209, 2009). Measured with Ti alone, in other stacks: about +0.25 V for 1 nm of its oxide (Maeng et al., Applied Physics Letters 96, 082905, 2010).", "limits": "There is no silicon channel, gate metal or fixed charge, and the layer was put at the interface by hand. The potentials have no explicit long-range electrostatics. PET-MAD's energies favour large dipoles more than r²SCAN's do, so it probably exaggerates differences between layers. The slab's free faces can set its gap. The melt's height is fixed by an assumed volume for each oxide, which the added thickness mostly repeats.", "note": "This is one small glass. Its step scatters from glass to glass by 0.6 to 1.2 V, depending on the layer, so only the mean of many is a prediction. A state's shares are as our DFT code divides it among the atoms, and another division would give other shares.", "caution": "Some of these results are doubtful; see the notes after them.", "zero_of_the_shifts": "The blank only adds HfO₂ to HfO₂, which should shift nothing, yet its vacuum step lies 0.26 ± 0.05 V from that of the stack with no layer, for an unknown cause. So the zero of these shifts is unsure by about that much, and those from the blank were mostly more negative than the measured ones. This layer's mean shift is negative from the blank and positive from the stack with no layer, so the calculation doesn't show which way it moves a threshold.", "threshold_shift_of_all_cells_V": {"mean": -0.188, "standard_error": 0.069, "cells": 127, "mean_from_the_stack_with_no_layer": 0.077}, "r2SCAN": {"vacuum_step_hafnia_less_silica_eV": -0.771, "slab_gap_eV": 3.342, "highest_filled_state_shares": {"O": 0.94, "Si": 0.0, "Hf": 0.04, "Dy": 0.01, "Ti": 0.0}, "lowest_empty_state_shares": {"O": 0.22, "Si": 0.01, "Hf": 0.02, "Dy": 0.01, "Ti": 0.74}, "threshold_shift_V": -1.173, "largest_force_left_eV_per_angstrom": 0.114, "dopants": {"Dy": {"effective_coordination_number": 5.28, "oxygen_bond_angstrom": 2.276, "share_of_its_oxygens_on_Si": 0.35, "share_of_its_oxygens_on_Hf": 0.69}, "Ti": {"effective_coordination_number": 4.29, "oxygen_bond_angstrom": 1.856, "share_of_its_oxygens_on_Si": 0.56, "share_of_its_oxygens_on_Hf": 0.33}}, "Si_O_Si_bridges": 42, "oxygens_on_one_Si": 12, "O_O_bonds": 0}, "structure_from_the_learned_potentials": {"cell_angstrom": [10.5, 10.5, 29.0], "elements": "O O O O O Si Si O Si Si Si Si O O O O O O Si O O O Si O Si Si O Si Si O O O O O O Si O O O O Si O O O O Si Si Si O O O Si Si Si O O O O O O O Si O O O Si O O Si Si O O Hf Hf O Hf Hf O Hf O O O O O Hf O O O O Hf O O Hf Hf Hf Hf Hf O Hf O O Hf Hf O O O O O O O O Hf O O Hf O Hf O O O O O Hf O O Hf O O O O O Hf O O O O Hf O Hf O O O Hf O O O O Dy O O Dy Dy O O Dy Dy O Ti O O O O Ti O Dy", "tags": "111000101010110100111100010011000101110011101011010100111101110001110000212121122211121111122121111122212111222222222221211111122122211121121222111111111111111111111", "positions_angstrom": [[7.429, 0.758, 9.736], [1.482, 7.581, 9.932], [0.063, 6.681, 13.407], [3.056, 2.138, 5.216], [9.836, 2.84, 7.509], [6.588, 8.017, 8.466], [9.64, 5.704, 12.426], [6.633, 6.939, 7.262], [2.864, 8.246, 9.352], [5.746, 5.693, 6.774], [5.601, 3.565, 11.186], [9.728, 3.36, 5.955], [9.388, 9.692, 10.378], [0.108, 9.107, 15.726], [7.892, 8.933, 8.311], [2.53, 0.387, 10.853], [4.562, 0.267, 6.384], [6.863, 2.815, 7.449], [6.783, 6.473, 11.354], [4.174, 3.841, 11.876], [6.522, 2.413, 11.946], [6.598, 7.333, 9.972], [1.737, 2.535, 6.05], [1.404, 1.349, 7.126], [3.181, 6.99, 6.629], [1.057, 5.994, 9.932], [0.522, 5.616, 8.458], [4.098, 9.515, 7.25], [9.401, 10.227, 11.917], [3.718, 10.276, 13.092], [2.936, 9.624, 8.402], [5.341, 8.984, 8.139], [10.031, 4.957, 6.08], [9.78, 9.114, 12.961], [1.696, 6.51, 6.228], [1.265, 1.358, 11.014], [3.714, 8.64, 10.704], [5.577, 7.501, 15.193], [3.284, 7.019, 8.264], [5.412, 4.876, 8.135], [3.817, 10.09, 11.513], [0.584, 1.7, 9.599], [6.476, 4.894, 11.058], [1.871, 3.975, 6.819], [2.457, 10.426, 16.515], [6.883, 3.196, 5.854], [2.575, 4.129, 11.687], [0.809, 10.23, 16.651], [3.531, 8.483, 6.128], [1.859, 4.784, 12.961], [0.426, 2.668, 5.094], [5.401, 6.394, 13.996], [5.512, 3.273, 8.249], [0.095, 1.511, 8.082], [10.388, 5.647, 10.978], [9.364, 4.262, 13.128], [2.333, 5.036, 10.367], [1.805, 2.704, 11.715], [6.562, 4.777, 5.725], [5.309, 0.187, 11.113], [7.894, 0.319, 12.236], [8.516, 10.193, 9.1], [9.449, 0.382, 7.984], [4.343, 6.039, 6.049], [8.344, 2.953, 5.247], [6.748, 0.889, 11.223], [5.388, 2.832, 9.771], [8.246, 6.52, 12.051], [0.892, 5.282, 6.92], [4.426, 1.811, 6.007], [4.299, 2.592, 7.43], [5.72, 2.302, 5.159], [7.433, 1.771, 23.476], [0.333, 3.136, 19.788], [2.18, 0.628, 23.895], [0.72, 8.106, 19.588], [3.932, 1.778, 23.475], [5.825, 9.405, 20.27], [8.887, 1.985, 17.134], [2.177, 5.881, 23.903], [0.43, 3.031, 21.897], [9.18, 8.321, 23.844], [6.133, 5.184, 17.265], [0.74, 6.8, 17.938], [3.842, 2.955, 19.746], [5.685, 0.627, 23.898], [2.526, 6.957, 19.802], [8.415, 5.892, 17.913], [1.998, 1.824, 19.483], [7.058, 10.044, 16.201], [7.742, 0.381, 17.867], [0.428, 5.556, 22.088], [3.928, 7.031, 23.473], [2.855, 0.137, 18.736], [9.181, 9.689, 22.366], [7.157, 4.758, 19.099], [7.648, 8.302, 19.646], [3.467, 6.317, 17.036], [10.065, 5.468, 16.905], [5.571, 4.072, 20.209], [9.178, 5.879, 23.906], [0.429, 1.774, 23.476], [5.681, 9.692, 22.37], [4.518, 1.216, 19.098], [5.68, 5.883, 23.902], [3.943, 8.905, 18.299], [7.128, 8.318, 17.533], [2.194, 4.295, 20.252], [7.432, 0.306, 22.078], [5.679, 3.069, 23.85], [9.181, 3.066, 23.858], [2.179, 9.695, 22.367], [2.177, 8.322, 23.839], [0.429, 8.282, 21.886], [7.431, 7.028, 23.475], [0.429, 0.309, 22.08], [9.18, 4.438, 22.383], [7.439, 3.029, 21.897], [5.676, 8.324, 23.845], [7.458, 2.985, 18.311], [3.931, 8.283, 21.887], [5.153, 10.182, 15.923], [2.312, 5.493, 18.414], [6.126, 6.787, 19.696], [2.245, 9.526, 20.29], [7.169, 6.649, 16.364], [7.954, 8.778, 14.924], [7.435, 8.278, 21.888], [3.929, 5.555, 22.09], [9.635, 1.772, 19.068], [3.933, 0.309, 22.082], [5.68, 4.443, 22.38], [2.182, 3.069, 23.85], [9.104, 4.274, 20.233], [9.39, 7.426, 19.823], [9.04, 6.564, 15.507], [0.428, 7.03, 23.472], [8.77, 9.893, 20.265], [4.439, 7.876, 19.896], [9.179, 0.622, 23.896], [7.871, 1.311, 15.451], [7.432, 5.555, 22.089], [2.177, 4.442, 22.379], [3.932, 3.031, 21.893], [9.285, 3.656, 15.929], [6.513, 5.301, 14.529], [0.063, 0.888, 12.02], [3.939, 1.12, 14.802], [2.286, 7.904, 14.619], [0.126, 1.169, 16.388], [4.373, 4.324, 16.017], [3.753, 8.345, 16.184], [1.16, 5.266, 15.515], [3.913, 5.768, 14.196], [7.575, 1.23, 19.877], [0.724, 3.324, 14.503], [5.457, 2.706, 14.935], [9.604, 8.193, 14.531], [2.648, 2.812, 15.142], [0.799, 9.686, 18.208], [0.647, 4.169, 18.073], [5.702, 6.931, 12.491], [1.91, 6.284, 14.186], [3.565, 3.875, 18.016], [7.446, 3.21, 14.306]]}, "structure_after_r2SCAN": {"cell_angstrom": [10.5, 10.5, 29.0], "elements": "O O O O O Si Si O Si Si Si Si O O O O O O Si O O O Si O Si Si O Si Si O O O O O O Si O O O O Si O O O O Si Si Si O O O Si Si Si O O O O O O O Si O O O Si O O Si Si O O Hf Hf O Hf Hf O Hf O O O O O Hf O O O O Hf O O Hf Hf Hf Hf Hf O Hf O O Hf Hf O O O O O O O O Hf O O Hf O Hf O O O O O Hf O O Hf O O O O O Hf O O O O Hf O Hf O O O Hf O O O O Dy O O Dy Dy O O Dy Dy O Ti O O O O Ti O Dy", "tags": "111000101010110100111100010011000101110011101011010100111101110001110000212121122211121111122121111122212111222222222221211111122122211121121222111111111111111111111", "positions_angstrom": [[7.385, 0.75, 9.711], [1.466, 7.595, 9.919], [-0.005, 6.685, 13.327], [3.056, 2.138, 5.216], [9.836, 2.84, 7.509], [6.588, 8.017, 8.466], [9.583, 5.704, 12.363], [6.633, 6.939, 7.262], [2.857, 8.242, 9.344], [5.746, 5.693, 6.774], [5.567, 3.569, 11.182], [9.728, 3.36, 5.955], [9.394, 9.725, 10.34], [-0.065, 9.321, 15.609], [7.892, 8.933, 8.311], [2.519, 0.344, 10.841], [4.562, 0.267, 6.384], [6.863, 2.815, 7.449], [6.744, 6.485, 11.321], [4.149, 3.854, 11.882], [6.502, 2.414, 11.916], [6.591, 7.319, 9.936], [1.737, 2.535, 6.05], [1.404, 1.349, 7.126], [3.181, 6.99, 6.629], [1.04, 6.008, 9.929], [0.522, 5.616, 8.458], [4.098, 9.515, 7.25], [9.407, 10.254, 11.873], [3.67, 10.178, 13.095], [2.936, 9.624, 8.402], [5.341, 8.984, 8.139], [10.031, 4.957, 6.08], [9.812, 9.096, 12.848], [1.696, 6.51, 6.228], [1.277, 1.344, 10.995], [3.718, 8.614, 10.688], [5.499, 7.622, 15.046], [3.284, 7.019, 8.264], [5.412, 4.876, 8.135], [3.8, 10.05, 11.516], [0.592, 1.701, 9.588], [6.438, 4.901, 11.061], [1.871, 3.975, 6.819], [2.397, 10.555, 16.304], [6.883, 3.196, 5.854], [2.545, 4.136, 11.69], [0.748, 10.412, 16.472], [3.531, 8.483, 6.128], [1.768, 4.753, 12.94], [0.426, 2.668, 5.094], [5.313, 6.508, 13.868], [5.512, 3.273, 8.249], [0.095, 1.511, 8.082], [10.334, 5.657, 10.921], [9.305, 4.264, 13.051], [2.317, 5.068, 10.38], [1.851, 2.682, 11.66], [6.562, 4.777, 5.725], [5.29, 0.181, 11.146], [7.9, 0.33, 12.199], [8.498, 10.205, 9.084], [9.449, 0.382, 7.984], [4.343, 6.039, 6.049], [8.344, 2.953, 5.247], [6.73, 0.886, 11.211], [5.357, 2.839, 9.766], [8.196, 6.536, 12.02], [0.892, 5.282, 6.92], [4.426, 1.811, 6.007], [4.299, 2.592, 7.43], [5.72, 2.302, 5.159], [7.385, 1.842, 23.264], [0.287, 3.196, 19.589], [2.132, 0.698, 23.684], [0.661, 8.234, 19.39], [3.885, 1.848, 23.264], [5.785, 9.508, 20.052], [8.795, 2.055, 16.99], [2.13, 5.952, 23.692], [0.382, 3.101, 21.685], [9.132, 8.391, 23.633], [6.084, 5.236, 17.084], [0.662, 6.916, 17.763], [3.785, 3.052, 19.544], [5.637, 0.698, 23.687], [2.47, 7.067, 19.596], [8.312, 6.043, 17.796], [1.956, 1.921, 19.269], [7.004, 10.111, 16.006], [7.677, 0.449, 17.675], [0.38, 5.627, 21.877], [3.88, 7.102, 23.261], [2.819, 0.242, 18.523], [9.133, 9.759, 22.155], [7.101, 4.821, 18.937], [7.606, 8.364, 19.444], [3.408, 6.437, 16.85], [9.962, 5.564, 16.818], [5.517, 4.147, 20.017], [9.13, 5.95, 23.694], [0.382, 1.844, 23.264], [5.634, 9.763, 22.158], [4.483, 1.314, 18.914], [5.632, 5.954, 23.691], [3.879, 9.01, 18.072], [7.066, 8.418, 17.34], [2.137, 4.392, 20.047], [7.385, 0.376, 21.866], [5.632, 3.14, 23.638], [9.133, 3.136, 23.647], [2.132, 9.765, 22.155], [2.129, 8.393, 23.627], [0.382, 8.353, 21.674], [7.383, 7.099, 23.264], [0.382, 0.38, 21.869], [9.132, 4.509, 22.172], [7.392, 3.099, 21.685], [5.629, 8.394, 23.633], [7.386, 3.049, 18.141], [3.883, 8.354, 21.675], [5.104, 10.295, 15.792], [2.251, 5.602, 18.219], [6.044, 6.88, 19.495], [2.222, 9.625, 20.074], [7.08, 6.727, 16.212], [7.879, 8.819, 14.716], [7.387, 8.348, 21.677], [3.881, 5.626, 21.878], [9.566, 1.842, 18.883], [3.886, 0.38, 21.871], [5.632, 4.514, 22.169], [2.134, 3.139, 23.639], [9.053, 4.348, 20.009], [9.357, 7.519, 19.648], [8.965, 6.63, 15.384], [0.381, 7.101, 23.261], [8.715, 9.969, 20.044], [4.378, 7.99, 19.678], [9.131, 0.693, 23.685], [7.847, 1.375, 15.264], [7.384, 5.626, 21.877], [2.13, 4.512, 22.168], [3.884, 3.102, 21.682], [9.153, 3.764, 15.839], [6.411, 5.404, 14.382], [0.066, 0.909, 12.002], [3.923, 1.22, 14.663], [2.021, 7.962, 14.592], [0.126, 1.388, 16.166], [4.302, 4.412, 15.836], [3.658, 8.462, 15.969], [1.065, 5.305, 15.447], [3.812, 5.919, 14.046], [7.461, 1.274, 19.688], [0.648, 3.321, 14.551], [5.419, 2.793, 14.798], [9.552, 8.249, 14.436], [2.641, 2.908, 15.05], [0.742, 9.853, 18.019], [0.596, 4.251, 17.889], [5.638, 7.039, 12.372], [1.79, 6.327, 14.109], [3.519, 3.996, 17.832], [7.422, 3.307, 14.21]]}, "notes_on_the_results": {"known_limit": "Where our DFT code holds a lanthanide's 4f shell in the core, it uses pslibrary's PAW files with an added f projector. That projector was set by agreement with VASP, so a repeat in VASP isn't wholly independent. "}, "run_times": ["melt and quench of 2 cells with the learned potential PET-MAD, 64 runs (165 atoms): 1,990 to 5,839 s each on 4 vCPUs (AMD EPYC, Intel Xeon).", "r²SCAN relaxation in our DFT code, 128 runs (165 atoms): 114 to 1,464 s each on 16 vCPUs (AMD EPYC, Intel Xeon).", "HSE06 single point in our DFT code, 4 runs (165 atoms): 517 to 882 s each on 16 vCPUs (AMD EPYC)."]}